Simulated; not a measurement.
{"formula": "BiMgO3", "space_group": "R3", "property": "elastic stiffness", "method": {"name": "r²SCAN, from the stresses under strains of about 1% with the atoms relaxed, at 0 K", "program": "dft", "known_error": "In our tests of r²SCAN on semiconductors and insulators without moments, the bulk modulus was typically 6% from the measured one (167 crystals), and the shear modulus 4%, mostly too high (57)."}, "notes": ["The constants are the independent ones, in Voigt's notation, with x along a and y in the plane of a and b.", "The first three moduli are a polycrystal's, as Hill's means of Reuss's and Voigt's bounds, and they give the sound speeds and the Debye temperature. The hydrostatic bulk modulus is a single crystal's, in the limit of zero pressure. The minimum conductivity is Cahill's estimate of what vibrations alone would carry in the same solid fully disordered, at high temperature, and isn't the crystal's.", "An elastically stable crystal can still have unstable vibrations.", "The values leave out spin–orbit coupling.", "The remaining notes are on the crystal's structure and ground state.", "The gap in r²SCAN is typically 20 to 30% too narrow, by our tests."], "structure": {"cell": {"a": 5.542, "c": 14.216}, "sites": [["Bi", "3a", 0, 0, 0], ["Bi", "3a", 0, 0, 0.2738], ["Mg", "3a", 0, 0, 0.4829], ["Mg", "3a", 0, 0, 0.7745], ["O", "9b", 0.017, 0.313, 0.8731], ["O", "9b", 0.0289, 0.6151, 0.0435]], "relaxed_in": "r²SCAN", "starting_structure": "a calculated one from the Alexandria database"}, "values": {"bulk_modulus_GPa": 123, "shear_modulus_GPa": 58.7, "young_modulus_GPa": 152, "poisson_ratio": 0.29, "elastically_stable": true, "elastic_constants_GPa": {"C11": 217, "C12": 104, "C13": 71.2, "C33": 187, "C44": 59.4, "C14": 5.4, "C15": -11.4}, "density_g_per_cm3": 7.41, "hydrostatic_bulk_modulus_GPa": 122, "bulk_modulus_bounds_GPa": [122, 124], "shear_modulus_bounds_GPa": [57.2, 60.1], "universal_anisotropy_index": 0.27, "bulk_over_shear_modulus": 2.09, "young_moduli_along_x_y_z_GPa": [154, 154, 156], "linear_compressibilities_along_x_y_z_per_TPa": [2.32, 2.32, 3.58], "longitudinal_sound_speed_km_per_s": 5.21, "transverse_sound_speed_km_per_s": 2.81, "mean_sound_speed_km_per_s": 3.14, "debye_temperature_K": 402, "minimum_lattice_thermal_conductivity_W_per_m_K": 1.1}, "ground_state": {"method": "r²SCAN", "program": "dft", "energy_above_hull_meV_per_atom": 76, "magnetic_order": "none"}, "run_times": {"this_property": ["r²SCAN relaxation in a fixed cell for the elastic constants, 4 runs (10 atoms, 162 k-points): from 23 s (6 steps) to 34 s (7 steps) on 16 vCPUs (AMD EPYC), summing to 1.8 min."]}}